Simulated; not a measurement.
{"formula": "AgCd2InS4", "space_group": "Cm", "property": "piezoelectric response", "method": {"name": "r²SCAN+rVV10, from the Berry phases and stresses of strained cells, the Born charges and the vibrations at Γ, at 0 K, with the response to a field in r²SCAN", "program": "dft", "known_error": "In our tests of r²SCAN on three crystals like wurtzite, d₃₃ was 2 to 20% from the measured one, and a soft crystal's coefficients, or those whose electrons' and atoms' parts largely cancel, can be much further off."}, "notes": ["The coefficients are the independent ones of one domain, in Voigt's notation, with x along a and y in the plane of a and b. e is for a held strain, and d for a free crystal. Both change sign in the inverted crystal.", "The remaining notes are on the crystal's structure and ground state.", "r²SCAN+rVV10 puts Cu's and Ag's filled d levels too high, so such a compound's gap is typically 0.6 to 1.1 eV too narrow, and can close."], "values": {"largest_longitudinal_e_C_per_m2": 0.51, "largest_longitudinal_d_pC_per_N": 12.4, "largest_shear_d_pC_per_N": 20.6, "size_of_hydrostatic_d_pC_per_N": 1.3, "largest_longitudinal_g_mV_m_per_N": 123, "largest_thickness_coupling_k2_percent": 3.1, "largest_shear_thickness_coupling_k2_percent": 7.5, "largest_clamped_film_e31f_C_per_m2": 0.55, "largest_harvesting_figure_GPa": 3.2, "e_C_per_m2": {"e11": 0.2, "e12": -0.23, "e13": -0.02, "e15": 0.34, "e24": -0.09, "e26": -0.17, "e31": 0.35, "e32": -0.05, "e33": -0.21, "e35": 0.05}, "d_pC_per_N": {"d11": 2.9, "d12": -4.7, "d13": 0.6, "d15": 20.5, "d24": -7.5, "d26": -13.6, "d31": 10.2, "d32": -1.4, "d33": -8.2, "d35": -0.6}, "elastic_constants_GPa": {"C11": 81.6, "C12": 47.2, "C13": 49.5, "C22": 82.4, "C23": 50.9, "C33": 77.7, "C44": 13.4, "C55": 15.6, "C66": 12.7, "C15": 7.4, "C25": -0.3, "C35": 1.4, "C46": -0.5}}, "structure": {"cell": {"a": 15.053, "b": 4.11, "c": 7.151, "beta": 116.96}, "sites": [["Ag", "2a", 0, 0, 0], ["Cd", "2a", 0.2413, 0, 0.5728], ["Cd", "2a", 0.7507, 0, 0.0965], ["In", "2a", 0.4919, 0, 0.5238], ["S", "2a", 0.1868, 0, 0.1893], ["S", "2a", 0.4279, 0, 0.7795], ["S", "2a", 0.6784, 0, 0.6935], ["S", "2a", 0.9433, 0, 0.2934]], "relaxed_in": "r²SCAN+rVV10", "starting_structure": "a calculated one from the Materials Project"}, "ground_state": {"method": "r²SCAN+rVV10", "program": "dft", "energy_above_hull_meV_per_atom": 27, "magnetic_order": "none"}, "notes_on_the_results": {"notes": ["The longitudinal e is largest in size along (x, y, z) = (0.88, 0.00, 0.48), at +0.51 C/m². Of that, −0.63 comes from the electrons with the atoms held, and +1.14 from the atoms' shifts, to which the vibration at 221 cm⁻¹ (76% S and 17% Cd, by kinetic energy) gives +0.68.", "A plate's most nearly longitudinal thickness vibration has a coupling k² of up to 3.1%, with the plate's normal along (x, y, z) = (0.88, 0.00, 0.47). Along it, the static permittivity with the cell held is 10.3, and the stiffness against stretching is 91 GPa. A shear thickness vibration's k² is up to 7.5%, with the normal along (x, y, z) = (−1.00, 0.00, 0.07). Its motion is along (x, y, z) = (−0.05, 0.00, 1.00), with an e of 0.33 C/m² in size and a stiffness at zero field of 15.6 GPa. The static permittivity along that normal is 9.7.", "In a film that its substrate holds in the plane, the transverse coefficient e₃₁,f, which is the charge on its faces for a stretch in the plane, is up to 0.55 C/m² in size, with the film's normal along (x, y, z) = (0.89, 0.00, 0.45). With that normal, e₃₁,f is −0.55 C/m² for a stretch along (x, y, z) = (−0.45, 0.00, 0.89), against −0.50 for one across that. Of the −0.55, +0.65 comes from the electrons with the atoms held, and −1.20 from the atoms' shifts, to which the vibration at 221 cm⁻¹ (76% S and 17% Cd, by kinetic energy) gives −0.72. The harvesting figure e₃₁,f²/ε is up to 3.2 GPa, with the normal along (x, y, z) = (0.90, 0.00, 0.44), where the film's relative permittivity is 10.6.", "In size, the largest longitudinal d is 12.4 pC/N, along (x, y, z) = (0.88, 0.00, 0.48). The largest voltage coefficient g of a plate with electrodes on its faces, which is d over the free crystal's permittivity, both along its normal, is 123 mV m/N, along (x, y, z) = (0.88, 0.00, 0.48). The largest shear coefficient of any cut is 20.6 pC/N in size, with the field along (x, y, z) = (−1.00, 0.00, 0.03), and the shear in a plane that contains the field. The hydrostatic coefficient, which is the polarisation that an equal pressure on all sides gives, is 1.3 pC/N in size."]}, "run_times": {"this_property": ["r²SCAN+rVV10 finite-difference Γ-point phonons with their ground state (8 atoms, 192 k-points): 3.1 min on 16 vCPUs (AMD EPYC).", "r²SCAN DFPT permittivity and Born charges with their ground state (8 atoms, 192 k-points, further k-points of its own for the field's response): 6 s on one H100 GPU.", "r²SCAN+rVV10 single point with Berry-phase polarisation, 9 runs (8 atoms, 847 k-points): 20 to 46 s each on 16 vCPUs (AMD EPYC), summing to 4.8 min.", "Together these used 2.1 vCPU-hours and 6 s of an H100."]}}